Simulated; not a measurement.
{"formula": "Al4SiC4", "space_group": "P6_3mc", "property": "Seebeck coefficient against doping and temperature", "of": {"carriers": "holes"}, "method": {"name": "Boltzmann equation at a constant relaxation time, on r²SCAN's bands with spin–orbit coupling", "program": "The DFT code and BoltzTraP2 26.3.1", "known_error": "In our only tests with gaps over 1 eV in r²SCAN, on three oxides and TiCoSb, whose gaps reach 2.2 eV, it fell short of all 14 measured coefficients, typically by a third. Our checks add no k-points between the lines that a note describes, so a value can occasionally be off by several times what they show, above all where many bands cross near an edge, as in a supercell."}, "notes": ["Each mass is that of one parabolic band with as many holes and the same conductivity or Seebeck coefficient.", "While one sign of carrier conducts, the coefficient depends on how the relaxation time changes with energy, and not on its length. The second set of values has scattering in proportion to the density of states, which in doped crystals missed measurements by more, nearly always falling short, and sometimes had the wrong sign.", "Doping only moves the Fermi level in the static crystal's bands, which is crude at 10²¹ per cm³. Phonon drag and polarons are left out, and whether the crystal can be so doped or so heated isn't calculated.", "The remaining notes are on the crystal's structure and ground state.", "The gap in r²SCAN is typically 20 to 30% too narrow, by our tests."], "caution": "Some of these results are doubtful; see the notes after them.", "values": {"net_doping_per_cm3": [1e+18, 1e+19, 1e+20, 1e+21], "seebeck_coefficient_microvolt_per_K": {"300 K": [692, 494, 295, 94], "600 K": [742, 543, 344, 141], "900 K": [765, 572, 373, 172]}, "seebeck_coefficient_with_scattering_by_density_of_states_microvolt_per_K": {"300 K": [697, 499, 302, 100], "600 K": [747, 548, 349, 141], "900 K": [735, 569, 370, 163]}, "seebeck_coefficient_by_axis_microvolt_per_K": {"a": {"300 K": [697, 499, 299, 95], "600 K": [744, 546, 346, 141], "900 K": [767, 573, 374, 172]}, "c": {"300 K": [null, null, null, null], "600 K": [null, null, null, null], "900 K": [null, null, null, null]}}, "conductivity_over_relaxation_time_1e18_per_ohm_m_s": {"300 K": [0.011, 0.11, 1.1, 13], "600 K": [0.013, 0.13, 1.3, 14], "900 K": [0.013, 0.13, 1.3, 14]}, "conductivity_over_relaxation_time_by_axis_1e18_per_ohm_m_s": {"a": {"300 K": [0.015, 0.15, 1.6, 19], "600 K": [0.018, 0.18, 1.9, 20], "900 K": [0.019, 0.19, 2.0, 20]}, "c": {"300 K": [null, null, null, null], "600 K": [null, null, null, null], "900 K": [null, null, null, null]}}, "undoped_seebeck_coefficient_microvolt_per_K": {"900 K": -620}, "undoped_seebeck_coefficient_with_scattering_by_density_of_states_microvolt_per_K": {"900 K": -818}, "undoped_seebeck_coefficient_by_axis_microvolt_per_K": {"a": {"900 K": -577}, "c": {"900 K": null}}, "undoped_conductivity_over_relaxation_time_1e18_per_ohm_m_s": {"900 K": 0.0019}, "undoped_conductivity_over_relaxation_time_by_axis_1e18_per_ohm_m_s": {"a": {"900 K": 0.0025}, "c": {"900 K": null}}, "undoped_carriers_of_each_sign_per_cm3": {"900 K": 2.3e+16}, "fermi_level_below_the_valence_band_top_eV": {"300 K": [-0.14, -0.08, -0.02, 0.08], "600 K": [-0.33, -0.21, -0.09, 0.07], "900 K": [-0.53, -0.35, -0.17, 0.05]}, "conductivity_mass_in_electron_masses": {"300 K": [2.6, 2.6, 2.5, 2.1], "600 K": [2.2, 2.2, 2.2, 2.1], "900 K": [2.1, 2.1, 2.1, 2.0]}, "seebeck_mass_in_electron_masses": {"300 K": [4.7, 4.7, 4.5, 3.3], "600 K": [3.4, 3.4, 3.4, 2.8], "900 K": [2.9, 2.9, 2.8, 2.5]}, "highest_power_factor_over_relaxation_time_1e10_W_per_m_K2_s": {"300 K": 14, "600 K": 28, "900 K": 41}, "doping_at_that_power_factor_per_cm3": {"300 K": 5e+20, "600 K": 7e+20, "900 K": 1e+21}, "seebeck_coefficient_at_that_power_factor_microvolt_per_K": {"300 K": 161, "600 K": 168, "900 K": 172}, "gap_of_these_bands_eV": 1.47}, "structure": {"cell": {"a": 3.276, "c": 21.689}, "sites": [["Al", "2a", 0, 0, 0], ["Al", "2b", "1/3", "2/3", 0.0849], ["Al", "2b", "1/3", "2/3", 0.3035], ["Al", "2b", "1/3", "2/3", 0.8956], ["Si", "2a", 0, 0, 0.1858], ["C", "2a", 0, 0, 0.1], ["C", "2a", 0, 0, 0.3488], ["C", "2b", "1/3", "2/3", 0.2132], ["C", "2b", "1/3", "2/3", 0.9836]], "relaxed_in": "r²SCAN", "starting_structure": "a measured one from the Crystallography Open Database"}, "ground_state": {"method": "r²SCAN", "program": "dft", "energy_above_hull_meV_per_atom": 51, "magnetic_order": "none"}, "notes_on_the_results": {"notes": ["The bands have a gap of 1.47 eV, against a gap of 1.47 eV without spin–orbit coupling.", "The sums count the calculated bands' states within 1.2 eV of the band edges, with BoltzTraP2's limit on the Fermi function's argument (fd._FD_XMAX) set to 60. For the second set, our script finds the mean squared velocity at each energy in bins of 0.005 meV, on up to eight randomly shifted k-meshes.", "BoltzTraP2 interpolated the bands from 253 k-points that symmetry leaves distinct, and misses further points near the edges by about 3 meV. The crystal's lattice planes lie up to 21.7 Å apart, so each k-point near a band edge was put on a line of 16 across the zone, at right angles to those planes. As a check, the sums were repeated with lines of half as many, and with a Fourier series that is smoother from one line to the next, each time with other random shifts. That changes the given tables of Seebeck coefficients and conductivities by 4% or less, with a coefficient's size taken as at least 86 μV/K and at most 500. Any that it changes by over 5%, or doesn't give, is null, as is an axis's coefficient wherever its conductivity is. So is any mass or power factor that rests on one, or itself changes by over 10%, or whose best doping isn't settled.", "At 900 K and light doping, the undoped crystal's own electrons and holes shrink the second set's values. Those values then hang on the gap.", "The undoped values hang on the gap, and the coefficient above all on the assumption that electrons and holes have the same relaxation time. At 900 K they hold only for a perfect crystal, since a real one's defects can outnumber so few carriers. At 300 and 600 K so few carriers cross the gap that they aren't given.", "The values without an axis are for grains of all orientations side by side. It can conduct under 5% as well along c as it does at best, so the coefficient there is of little use, and a few carriers of the other sign can set it.", "The highest power factor is sought among the dopings of 10¹⁷ to 10²¹ per cm³ that give the coefficient the carriers' own sign, and leave the Fermi level within 0.5 eV of the gap. At 900 K it is still rising at one of those limits.", "The remaining notes are on the crystal's structure and ground state.", "Learned potentials relaxed some other structures of this formula and put them higher, and DFT didn't calculate them, so one may still be lower."]}, "run_times": {"this_property": ["r²SCAN+SOC single point with band energies, 4 runs (18 atoms, 98 k-points): from 13 s (bands at 32 k-points) to 2.5 min (bands at 166 k-points) on 16 vCPUs, summing to 3.3 min.", "BoltzTraP2, band interpolation and Boltzmann transport, 3 runs (18 atoms, 24 bands): from 55 s (145 irreducible k-points) to 2.0 min (253 irreducible k-points) on 4 vCPUs (AMD EPYC), summing to 4.3 min.", "Together these used 70 vCPU-minutes."]}}